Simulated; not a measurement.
{"formula": "BaFe(PO4)(OH)", "space_group": "P2_12_12_1", "property": "magnetic ground state among collinear orders", "method": {"name": "r²SCAN+U (U = 2.5 eV on Fe)", "program": "dft", "known_error": "On oxides and halides with a U in our tests, it told rightly whether a magnet has a net moment or is an antiferromagnet in 158 of 184, missed measured ordered moments by 0.3 μB on average, and gave an order to 10 of 11 that really have none. Its competing phases and elements may have used one too. Put on one zero, their energies agreed within 0.13 meV per atom in nine of ten, but about one magnetic run in fifty ended in another state."}, "notes": ["The moments are spins alone, and a site's is that within a sphere whose radius is about 0.4 of its atom's shortest bond.", "A label such as O2 counts that element's sites, in the structure's order.", "In our tests on oxides, the gap in r²SCAN with a U missed measured ones by 0.5 eV on average, and was about as often too wide as too narrow."], "caution": "Some of these results are doubtful; see the notes after them.", "structure": {"cell": {"a": 5.291, "b": 8.756, "c": 9.589}, "sites": [["Ba", "4a", 0.0154, 0.2516, 0.1993], ["Fe", "4a", 0.0234, 0.4629, 0.586], ["H", "4a", 0.0209, 0.2602, 0.858], ["P", "4a", 0.0109, 0.0779, 0.5906], ["O", "4a", -0.0448, 0.6821, 0.5723], ["O", "4a", 0.0494, 0.7462, 0.8721], ["O", "4a", 0.0717, 0.5446, 0.0612], ["O", "4a", 0.1414, 0.479, 0.8065], ["O", "4a", 0.2028, 0.952, 0.1078]], "relaxed_in": "r²SCAN+U (U = 2.5 eV on Fe)", "starting_structure": "a calculated one from the Materials Project"}, "values": {"magnetic_order": "antiferromagnetic", "kind_of_order_is_decided_in_this_method": true, "net_moment_μB_per_formula_unit": 0.0, "site_moments_μB": {"Fe": [3.36, -3.36], "O2": [0.03, -0.03]}, "list_of_orders": [{"order": "the ground state's order (spins opposed in half of the Fe–Fe pairs at 4.86 Å, 3/4 at 5.40 Å and half at 5.64 Å)", "energy_meV_per_magnetic_atom": -1.2}, {"order": "spins opposed in half of the Fe–Fe pairs at 4.86 Å, 1/4 at 5.40 Å and all at 5.64 Å", "energy_meV_per_magnetic_atom": -1.1}, {"order": "spins opposed in half of the Fe–Fe pairs at 4.86 Å, half at 5.40 Å and half at 5.64 Å", "energy_meV_per_magnetic_atom": -1.0}, {"order": "spins opposed in all of the Fe–Fe pairs at 4.86 Å, half at 5.40 Å and none at 5.64 Å", "energy_meV_per_magnetic_atom": -0.9}, {"order": "parallel spins", "energy_meV_per_magnetic_atom": 0}]}, "ground_state": {"method": "r²SCAN+U", "program": "dft", "energy_above_hull_meV_per_atom": 7}, "notes_on_the_results": {"notes": ["By their coarse meshes of k-points, the list's energies can be several meV off.", "Spins are opposed in half of the Fe–Fe pairs at 4.86 Å and in all at 5.29 Å. The spins form (101) layers 1.5 to 3.1 Å apart, two up and two down.", "This is the lowest state found from 13 collinear starts. The list's distances and energies, per Fe, are from rougher runs with fewer k-points, on the structure relaxed from parallel spins. With the full k-points, and relaxed only where that promised a gain, this state lies 1.2 meV per Fe below parallel spins. Relaxing this order promised next to no gain, so its structure is the one to which the parallel start relaxed. The list leaves out further states, from −0.9 up.", "The electrons with a U may settle in several states, and this is the lowest that a search found in this cell."]}}